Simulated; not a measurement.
{"formula": "ScMoN2", "space_group": "R-3m", "property": "magnetic ground state among collinear orders", "method": {"name": "r²SCAN", "program": "dft", "known_error": "On metals with no moment on V to Ni or in an f shell in our tests, it told rightly whether a magnet has a net moment or is an antiferromagnet in 4 of 7, gave moments to 7 of 18 that have no magnetic order, and made weak magnets' moments several times too large. Its competing phases and elements may have used one too. Put on one zero, their energies agreed within 0.13 meV per atom in nine of ten, but about one magnetic run in fifty ended in another state."}, "notes": ["The moments are spins alone, and a site's is that within a sphere whose radius is about 0.4 of its atom's shortest bond."], "caution": "Some of these results are doubtful; see the notes after them.", "values": {"magnetic_order": "antiferromagnetic", "kind_of_order_is_decided_in_this_method": true, "net_moment_μB_per_formula_unit": 0.0, "site_moments_μB": {"Mo": [0.68, -0.68]}, "list_of_orders": [{"order": "the ground state's order (spins opposed in 2/3 of the Mo–Mo pairs at 3.07 Å, 2/3 at 5.32 Å and 1/3 at 5.42 Å)", "energy_meV_per_magnetic_atom": -28}, {"order": "spins opposed in 2/3 of the Mo–Mo pairs at 3.07 Å, 2/3 at 5.32 Å and 2/3 at 5.42 Å", "energy_meV_per_magnetic_atom": -19.1}, {"order": "spins opposed in 2/3 of the Mo–Mo pairs at 3.07 Å, 1/3 at 5.32 Å and 1/3 at 5.42 Å (0.2 μB on Mo)", "energy_meV_per_magnetic_atom": -1.1}, {"order": "no moments", "energy_meV_per_magnetic_atom": 0}]}, "structure": {"cell": {"a": 3.079, "c": 15.408}, "sites": [["Sc", "3a", 0, 0, 0], ["Mo", "3b", 0, 0, 0.5], ["N", "6c", 0, 0, 0.2502]], "relaxed_in": "r²SCAN", "starting_structure": "a calculated one from the Alexandria database"}, "ground_state": {"method": "r²SCAN", "program": "dft", "energy_above_hull_meV_per_atom": 64}, "notes_on_the_results": {"notes": ["By their coarse meshes of k-points, the list's energies can be several meV off.", "Spins are opposed in 2/3 of the Mo–Mo pairs at 3.08 Å. The spins form alternating (101) layers, 2.6 Å apart. Only some starts reach its moments, and DFT often gives such a metal moments that the real one lacks, so this one's may not be real.", "This is the lowest state found from eight collinear starts. The list's distances and energies, per Mo, are from rougher runs with fewer k-points, on the structure relaxed from parallel spins. With the two compared states relaxed and with the full k-points, this state lies 33 meV per Mo below the state without moments."]}}